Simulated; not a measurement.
{"formula": "MnFeZn", "space_group": "I4mm", "property": "orbital make-up of the electronic states", "method": {"name": "r²SCAN, with Löwdin's projections of the states", "program": "our DFT code", "known_error": "In our tests on 61 crystals, our DFT code and VASP agreed within 0.05 eV on a centre and 1 point on a share nine times in ten, but another choice of orbitals often changes a share by 10 to 60% of itself, and typically moves a centre by 0.1 eV, or by 0.3 for an early metal's d and 0.7 for a metal's p."}, "notes": ["Our DFT code projects the states on free atoms' orbitals, made orthogonal by Löwdin's method, and our own script averages over energy, so counts and shares are approximate.", "A shell's centre is the mean energy of the middle 80% of its filled states, over all its element's atoms, and its marks are the means around their 10% and 90% points. Its count includes its share of the bonds, so a formally empty shell has one too.", "In our tests against measurement (in arXiv:1505.05245 and arXiv:2007.11150), r²SCAN put the d states of Zn and Cd 1.6 to 3.2 eV too high.", "Energies are from the Fermi level, and states are counted down to −12 eV, or −17 for Zn 3d. A shell may have gaps between its marks, so its centre is a mean and needn't be a level. Weight in a distant band can pull a mark far out, and the centre too.", "Densities of states are of both spins, and are converged to about 5%, except beside narrow peaks and in dips. Those at the Fermi level are averaged over about 0.1 eV, so beside a steep edge they take in its tail.", "The rest of the states lies in shells that aren't named, such as most elements' outer s, or in no orbital, as between the atoms. Most metals' empty p shells aren't projected on, so their neighbours' counts and shares take in part of that weight.", "The remaining notes are on the crystal's structure and ground state.", "r²SCAN puts the magnetic metals Cr, Fe and Co too low in energy beside many of their compounds, so one that has been made can seem unstable, most of all where that element is among its competing phases.", "r²SCAN can give a metal moments that are too large, or that the real one lacks, and can choose the wrong order.", "r²SCAN's large moments on Mn made several metals' volumes over 5% too large in our tests."], "structure": {"cell": {"a": 2.602, "c": 11.803}, "sites": [["Mn", "2a", 0, 0, 0], ["Fe", "2a", 0, 0, 0.3354], ["Zn", "2a", 0, 0, 0.6722]], "relaxed_in": "r²SCAN", "starting_structure": "a calculated one from the Alexandria database"}, "values": {"filled_shells": {"Mn 3d": {"electrons_per_atom": 5.8, "centre_eV": -2.6, "lower_mark_eV": -4.4, "upper_mark_eV": -1.1}, "Fe 3d": {"electrons_per_atom": 6.8, "centre_eV": -2.64, "lower_mark_eV": -4.5, "upper_mark_eV": -0.8}, "Zn 3d": {"electrons_per_atom": 10.0, "centre_eV": -7.59, "lower_mark_eV": -8.1, "upper_mark_eV": -7.0}}, "states_at_the_fermi_level_per_eV_per_atom": 0.42, "mean_states_per_eV_per_atom_in_ranges_from_the_fermi_level": {"−1.5 to 0 eV": 0.75, "−0.3 to 0 eV": 0.49, "0 to 0.3 eV": 0.46, "0 to 1.5 eV": 0.7}, "shares_at_the_fermi_level_percent": {"Fe 3d": 48, "Mn 3d": 20, "Zn 3d": 1, "the rest": 31}, "states_at_the_fermi_level_per_eV_per_atom_of_its_element": {"Mn 3d": 0.25, "Fe 3d": 0.61, "Zn 3d": 0.01}}, "ground_state": {"method": "r²SCAN", "program": "our DFT code", "energy_above_hull_meV_per_atom": 79, "magnetic_order": "ferromagnetic"}, "notes_on_the_results": {"notes": ["Within 1.5 eV of the Fermi level the density of states, per eV and atom and averaged over about 0.1 eV, is highest (1.74) at the lower end of that range. Within 1.5 eV of the Fermi level it is lowest (0.24) at +0.65 eV."]}, "run_times": {"this_property": ["Our DFT code, r²SCAN single point with density of states (3 atoms, 14×14×14 k-mesh, 26×26×26 k-mesh for the density of states, spin-polarised): 33 s on 16 vCPUs (Intel Xeon)."]}}